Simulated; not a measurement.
{"formula": "EuCuSn2", "space_group": "Cmcm", "property": "magnetic ground state among collinear orders", "method": {"name": "r²SCAN", "program": "dft", "known_error": "On compounds whose moments are Eu's in our tests, it told rightly whether a magnet has a net moment or is an antiferromagnet in 40 of 65, gave a net moment to 25 of the 51 antiferromagnets, and gave moments to all 6 that have no magnetic order. Its competing phases and elements may have used one too. Put on one zero, their energies agreed within 0.13 meV per atom in nine of ten, but about one magnetic run in fifty ended in another state."}, "notes": ["The moments are spins alone, and a site's is that within a sphere whose radius is about 0.4 of its atom's shortest bond.", "The values with spin–orbit coupling rest on a further run, with no atom moved and the spins started along c. All the others leave it out.", "r²SCAN puts Eu's filled 4f levels too high, which narrows the gap of a compound of divalent Eu or closes it, and its volume can be 5% too small.", "r²SCAN can choose the wrong magnetic order in a metal."], "caution": "Some of these results are doubtful; see the notes after them.", "values": {"magnetic_order": "antiferromagnetic", "kind_of_order_is_decided_in_this_method": true, "net_moment_μB_per_formula_unit": 0.0, "site_moments_μB": {"Eu": [6.88, -6.88]}, "with_spin_orbit": {"sizes_of_spin_moments_μB": {"Eu": 6.83}}, "without_it_on_the_same_k_points": {"sizes_of_spin_moments_μB": {"Eu": 6.88}}, "list_of_orders": [{"order": "the ground state's order (spins opposed in all of the Eu–Eu pairs at 4.50 Å, all at 4.52 Å, half at 4.72 Å and half at 6.32 Å)", "energy_meV_per_magnetic_atom": -8.7}, {"order": "spins opposed in none of the Eu–Eu pairs at 4.50 Å, none at 4.52 Å, all at 4.72 Å and all at 6.32 Å", "energy_meV_per_magnetic_atom": -4.3}, {"order": "spins opposed in none of the Eu–Eu pairs at 4.50 Å, none at 4.52 Å, all at 4.72 Å and none at 6.32 Å", "energy_meV_per_magnetic_atom": -3.4}, {"order": "spins opposed in none of the Eu–Eu pairs at 4.50 Å, all at 4.52 Å, half at 4.72 Å and half at 6.32 Å", "energy_meV_per_magnetic_atom": -3.4}, {"order": "parallel spins", "energy_meV_per_magnetic_atom": 0}]}, "structure": {"cell": {"a": 4.503, "b": 19.188, "c": 4.522}, "sites": [["Eu", "4c", 0, 0.108, 0.25], ["Cu", "4c", 0, 0.3249, 0.25], ["Sn", "4c", 0, 0.4567, 0.25], ["Sn", "4c", 0, 0.7491, 0.25]], "relaxed_in": "r²SCAN", "starting_structure": "a calculated one from the Materials Project"}, "ground_state": {"method": "r²SCAN", "program": "dft", "energy_above_hull_meV_per_atom": 0}, "notes_on_the_results": {"notes": ["By their coarse meshes of k-points, the list's energies can be several meV off.", "Spins are opposed in all of the Eu–Eu pairs at 4.50 Å and in all at 4.52 Å.", "This is the lowest state found from eight collinear starts. The list's distances and energies, per Eu, are from rougher runs with fewer k-points, on the structure relaxed from parallel spins. With the full k-points, and relaxed only where that promised a gain, this state lies 9.0 meV per Eu below parallel spins. Relaxing this order promised next to no gain, so its structure is the one to which the parallel start relaxed. The list leaves out further states, from −0.8 up.", "Spin–orbit coupling takes the ground state's density of states at the Fermi level from 0.46 to 0.66 per eV per atom. So large a change may come from a sharp peak, and is then unreliable."]}}